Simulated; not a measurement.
{"formula": "KVAsI6", "space_group": "P312", "property": "magnetocrystalline anisotropy and orbital moments", "method": {"name": "r²SCAN with spin–orbit coupling, in the projected form, by second variation", "program": "dft", "known_error": "On insulators with first-row d³ or high-spin d⁵ ions in our tests, it missed the measured anisotropy by up to 0.35 meV per magnetic atom. On eight of those in the DFT code, second variation missed by up to 0.13 meV, which was half of that crystal's measured value, and gave the wrong sign for one with a tiny anisotropy. r²SCAN has no unique form for spins that can tilt. On 60 random magnets with small cells, in the DFT code but with older PAW data and coarser k-meshes, the spin–orbit part in its multicollinear form, which we trust less, differed from the projected form's by a median of 21%, and had the other sign for 6. In the projected form, second variation came within 10% of self-consistent runs for 56 of the 58 of those that had both."}, "notes": ["These values belong to the calculated collinear order, which may well not be the real one, and another order would have others.", "Spin–orbit coupling is added to the collinear state by second variation. In r²SCAN the spin moments within atomic spheres are V ±2.62 μB. This calculation leaves out the U, so its moments and gap differ from the ground state's. Without spin–orbit coupling, and on a rough k-mesh, the gap is about 1.6 eV.", "The anisotropy is for 0 K, and includes the dipolar energy. We haven't tested the orbital moments against measurements.", "The remaining notes are on the crystal's structure and ground state.", "In our tests on five chlorides and bromides, the gap in r²SCAN with a U was up to 1.5 eV too narrow.", "With spin–orbit coupling a gap in r²SCAN+U+rVV10 is usually too narrow, so it needn't be nearer the real one than the gap without.", "r²SCAN+U+rVV10 can choose the wrong magnetic order, or give one to a crystal that really has none."], "caution": "The crystal's structure or ground state is in some doubt; see the notes after the results.", "values": {"anisotropy_constant_MJ_per_m3": 0.069, "anisotropy_energy_meV_per_magnetic_atom": 0.15, "easy_axis": "[0.04 0 1]", "hard_axis": "[1 0 −0.04]", "direction_is_clear_of_the_known_error": false, "orbital_moments_μB": {"spins along [0.04 0 1]": {"V": 0.016, "I": 0.004}, "spins along [120]": {"V": 0.012, "I": 0.004}}}, "structure": {"cell": {"a": 7.374, "c": 7.461}, "sites": [["K", "1a", 0, 0, 0], ["V", "1d", "1/3", "2/3", 0.5], ["As", "1f", "2/3", "1/3", 0.5], ["I", "6l", 0.0025, 0.3695, 0.7207]], "relaxed_in": "r²SCAN+U+rVV10 (U = 1 eV on V)", "starting_structure": "a calculated one from the Alexandria database"}, "ground_state": {"method": "r²SCAN+U+rVV10", "program": "dft", "energy_above_hull_meV_per_atom": 42, "magnetic_order": "antiferromagnetic"}, "notes_on_the_results": {"notes": ["In the calculated order, spins are opposed in 2/3 of the V–V pairs at 7.37 Å and in none at 7.46 Å. The real crystal's pattern can be another.", "The easiest direction comes out as [0.04 0 1]. Spins along [120] cost 0.152 meV per magnetic atom more, and along [1 0 −0.04], the hardest, 0.179. The barrier between the first two is K = 0.069 MJ/m³. In our tests on insulators semilocal functionals have missed by as much as this K, so which direction is easiest is in some doubt. The order has less symmetry than the crystal, and this is for the domain whose spins are reversed by the shortest step along [110] and kept by that along a.", "In meV per magnetic atom, the energy along [120] less that along [0.04 0 1] is made of +0.145 from spin–orbit coupling in second variation and +0.008 from the dipolar fields between the atoms (without a sample's shape). Half the change in each element's spin–orbit energy is K +0.000, V +0.017, As +0.024, I +0.100. That splits what two elements cause together equally between them, and would add up to the first part if second order were exact.", "Orbital moments are means over a site's atoms, projected on orthogonalised (Löwdin) atomic orbitals, in second variation, and positive where parallel to the atom's spin.", "The dipolar part is summed over the spin density of the run without spin–orbit coupling. It leaves out each atom's field on itself, taking an atom to be all the points that lie nearest to it.", "In its projected form, r²SCAN sees the spin density only along the direction that is being tested, so a tilt of the spins away from that direction has no exchange field.", "The finest k-mesh has 144 points, with a smearing of 0.05 eV. The directions are compared by their free energies at that smearing. The PAW data and the cutoff, of 429 eV, are the defaults of the DFT code.", "The remaining notes are on the crystal's structure and ground state.", "The spins lie 7.4 Å or more apart and hardly couple, so they would be paramagnetic at all but the lowest temperatures.", "The ground state's band edges weren't searched for again with spin–orbit coupling, so its gap with that may be too wide."]}, "run_times": {"this_property": ["r²SCAN single point (18 atoms, 18 k-points, spin-polarised): 21 s on 8 vCPUs (Intel Xeon).", "NumPy and SciPy, dipolar sum over the spin density: 9 s on 8 vCPUs (Intel Xeon).", "r²SCAN single point with force-theorem magnetic anisotropy, continued from the converged state, 2 runs (18 atoms, 18 k-points, spin-polarised): 57 s and 3.8 min (144-point k-mesh for the non-self-consistent bands) on 8 vCPUs (Intel Xeon).", "Together these used 42 vCPU-minutes."]}}